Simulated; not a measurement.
{"formula": "NaFe3(SO4)2(OH)6", "space_group": "C2", "property": "a calculation that gave no result", "of": {"calculation": "Bader's analysis"}, "method": {"name": "Bader's analysis, for the crystal as relaxed in r²SCAN+U (U = 2.5 eV on Fe)", "program": "dft"}, "notes": ["The remaining notes are on the crystal's structure and ground state.", "In our tests on oxides, the gap in r²SCAN with a U missed measured ones by 0.5 eV on average, and was about as often too wide as too narrow.", "r²SCAN+U can choose the wrong magnetic order, or give one to a crystal that really has none."], "caution": "The crystal's structure or ground state is in some doubt; see the notes after the results.", "structure": {"cell": {"a": 11.782, "b": 7.344, "c": 6.936, "beta": 121.2}, "sites": [["Na", "2a", 0, 0, 0], ["Fe", "2b", 0, 0.9812, 0.5], ["Fe", "4c", 0.249, 0.7322, 0.9998], ["H", "4c", 0.012, 0.688, 0.6936], ["H", "4c", 0.0126, 0.2781, 0.6919], ["H", "4c", 0.1931, 0.4824, 0.7183], ["S", "4c", 0.1868, 0.4819, 0.3141], ["O", "4c", 0.069, 0.1704, 0.7434], ["O", "4c", 0.07, 0.7944, 0.7421], ["O", "4c", 0.098, 0.4828, 0.4036], ["O", "4c", 0.1613, 0.3165, 0.1744], ["O", "4c", 0.1615, 0.6471, 0.1742], ["O", "4c", 0.1734, 0.9818, 0.4955], ["O", "4c", 0.2426, 0.4826, 0.8827]], "relaxed_in": "r²SCAN+U (U = 2.5 eV on Fe)", "starting_structure": "a measured one from the Crystallography Open Database"}, "ground_state": {"method": "r²SCAN+U", "program": "dft", "energy_above_hull_meV_per_atom": 0, "magnetic_order": "antiferromagnetic"}, "notes_on_the_results": {"notes": ["The DFT code has no result, since this run didn't finish.", "The remaining notes are on the crystal's structure and ground state.", "The crystal's relaxation began in space group R-3m with 26 atoms in the primitive cell, and didn't keep that symmetry.", "In rougher runs, whose k-points may differ, another magnetic order has nearly the lowest one's energy, and a gap in r²SCAN+U that is about 0.3 eV narrower.", "A non-collinear magnetic order, of which none was calculated, is likely to be lower."]}, "run_times": {"this_calculation": ["r²SCAN+U single point with Bader charges, stopped by an error, 2 runs (52 atoms, 108 k-points, spin-polarised): 10 to 12 min each on 16 vCPUs (AMD EPYC).", "r²SCAN+U single point with Bader charges, stopped by an error (52 atoms, 108 k-points, spin-polarised): 10 min on 32 vCPUs (AMD EPYC).", "Together these used 11 vCPU-hours."]}}